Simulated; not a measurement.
{"step": "Si–N + H₂ → Si–H + H–N", "site": "one of the stack's own Si–N bonds", "place": "1.1 Å into the amorphous Si₃N₄ from interface 2, the N face, (000-1), of Al₀.₂₅Ga₀.₇₅N under Si₃N₄", "stack": "Si₃N₄ on the polar faces of Al₀.₂₅Ga₀.₇₅N", "series": ["the reactions of one bond (at Si188–N274, one of the stack's own Si–N bonds) in a stack of Si₃N₄ on the polar faces of Al₀.₂₅Ga₀.₇₅N, by the reagent"], "model": "The clean cell has 292 atoms and is 11.5 × 11.5 Å in the plane. It repeats 12 Å of Al₀.₂₅Ga₀.₇₅N and 11 Å of amorphous Si₃N₄, with no vacuum. In the plane the Al₀.₂₅Ga₀.₇₅N has r²SCAN's lattice constant of GaN (a = 3.184 Å). About a quarter of each plane's cations are Al, at random, but its band edges are an ordered alloy's. The film is one small network of about 3.0 g/cm³, which stands in for the glass. 10% of its atoms are H, which its band edges and permittivity leave out. Interface 1 has ten Ga–N and three Al–N bonds to the film. Interface 2 has seven N–Si bonds to the film, with three threefold N atoms left unbonded to it. Both faces' bonding was chosen by counting electrons, to fill every bond and to offset the crystal's polarisation. In r²SCAN the highest filled level, which lies mostly on N in the film, is 0.5 eV over the channel's valence edge. The cell has one twofold N atom, five fourfold N atoms and one fivefold Si atom. The cell has the bonds of a model of Si₃N₄ on the polar faces of GaN. That is one of 48 networks that were annealed by switching bonds under a model of springs, with 21 H atoms on chosen sorts of site. The learned potential PET-MAD relaxed the lowest, and r²SCAN chose among eight for a low energy, a clean gap, a small field in the channel and a usual density. The cell was aged until 47 anneals and pushes with PET-MAD proposed nothing that r²SCAN put 0.01 eV lower. r²SCAN then relaxed its atoms and its period. A real interface has many local structures, and this is only one.", "method": "Plane-wave PAW DFT in our DFT code, with waves that fade out about a cutoff of 510 eV and end at 561, the one k-point (¼, ¼, ¼) and 0.01 eV of Gaussian smearing. A model of springs sketched routes for this step, with its possible partners and the sides from which they meet. PET-MAD and another learned potential followed those, and proposed 5 routes. The meta-GGA r²SCAN took a single point at each one's top, and relaxed the ends of each, with all atoms free in a fixed lattice. It ran a climbing-image nudged elastic band of five inner images on 1 of them. The screened hybrid HSE06 then relaxed that route's ends and band again. The values in the double range-separated hybrid HISS are single points on HSE06's structures. The values in r²SCAN+rVV10 and the GGA RPBE are single points on r²SCAN's structures. The periodic images of each stage's fitted dipole are removed by this study's own model of layered dielectrics. Every functional's start, top and end were solved with a search for lower electronic states. This is one step at one site of one model, and another mechanism can be lower. The energies have no vibrations, tunnelling or temperature.", "known_errors": "Against 10 measured activation energies of H₂'s reaction with dangling bonds and of the H's loss, with zero-point terms, HSE06 was 0.35 eV off on average (16% of their size). That missed our marks, but beat predicting no change between like cases. The others' mean misses were: HISS 0.36 eV (17%), r²SCAN 0.39 eV (18%). At the Si and Ge of a channel, its barriers counted from H₂ in the gas were on average 0.33 eV too low (21%), and its energies to free an H atom 0.48 eV too high (18%). Some of the measured barriers count from H₂ dissolved in the oxide, which could move that first error by 0.1 eV (6%) either way. Those are all in Si, SiGe, SiC or SiO₂, and no other material's, passivant's or step's energy was checked. In 162 cases drawn at random, a wider search from another seed found a top over 0.1 eV lower in r²SCAN for 11, by up to 1.05 eV (65% of its barrier). In 124 cases, VASP's r²SCAN barrier on the same structures differed by 0.01 eV on average (0.9%).", "notes": ["In HSE06 and r²SCAN the step between the relaxed ends differs from its name, as Si221–N274 also forms."], "conventions": "The reaction energy is the end's less the start's. Each is this route's own local minimum, with the reactants or the products side by side, and their lowest form can lie well under it. Atoms keep their numbers in the clean stack, but for added ones and the site's own H, which follow those, and z runs across the layers. Each near atom is given in one periodic image, so a bond may cross the cell's edge. An IAO charge is an atom's charge in our DFT code's intrinsic atomic orbitals.", "bonds_in_HSE06": {"broken": ["Si188–N274", "H293–H294"], "formed": ["Si188–H293", "Si221–N274", "N274–H294"]}, "barrier_eV": {"HSE06": 2.32, "HISS": 2.33, "r²SCAN": 2.36, "r²SCAN+rVV10": 2.39, "RPBE": 2.51}, "reverse_barrier_eV": {"HSE06": 2.31, "HISS": 2.44, "r²SCAN": 2.18, "r²SCAN+rVV10": 2.16, "RPBE": 2.07}, "reaction_energy_eV": {"HSE06": 0.02, "HISS": -0.11, "r²SCAN": 0.18, "r²SCAN+rVV10": 0.23, "RPBE": 0.44}, "eV over the neutral site alone and H₂ in the gas": {"start": {"HSE06": 0.21, "HISS": 0.15, "r²SCAN": 0.14, "r²SCAN+rVV10": 0.01, "RPBE": 0.51}, "top": {"HSE06": 2.54, "HISS": 2.48, "r²SCAN": 2.5, "r²SCAN+rVV10": 2.41, "RPBE": 3.02}, "end": {"HSE06": 0.23, "HISS": 0.04, "r²SCAN": 0.32, "r²SCAN+rVV10": 0.25, "RPBE": 0.95}}, "agreement_of_the_functionals": {"spread_of_the_barrier": "0.19 eV, or 8% of HSE06's barrier", "all_give_the_reaction_energy_one_sign": false}, "paths": {"HSE06": {"distance_along_it_angstrom": [0.0, 1.36, 3.16, 4.73, 6.23, 7.8, 9.52], "uncorrected_energy_eV": [0.0, 0.1, 0.67, 1.28, 2.32, 0.73, 0.02], "lengths_angstrom": {"Si188–N274": [1.83, 1.83, 1.84, 1.88, 2.69, 3.08, 3.35], "Si188–H293": [5.14, 3.96, 3.11, 2.3, 1.8, 1.46, 1.46], "Si221–N274": [3.49, 3.5, 3.51, 3.47, 3.05, 2.74, 2.1], "N274–H294": [4.86, 4.82, 3.34, 2.2, 1.72, 1.01, 1.05], "H293–H294": [0.75, 0.75, 0.74, 0.75, 0.81, 1.46, 2.33]}}, "r²SCAN": {"distance_along_it_angstrom": [0.0, 1.12, 2.85, 4.62, 6.43, 8.1, 9.69], "uncorrected_energy_eV": [0.0, 0.02, 0.45, 1.25, 2.36, 0.78, 0.18], "lengths_angstrom": {"Si188–N274": [1.83, 1.83, 1.84, 1.86, 2.69, 3.1, 3.33], "Si188–H293": [5.14, 4.23, 3.37, 2.54, 1.8, 1.46, 1.46], "Si221–N274": [3.5, 3.5, 3.51, 3.5, 3.05, 2.72, 2.13], "N274–H294": [4.85, 5.22, 3.83, 2.42, 1.73, 1.01, 1.05], "H293–H294": [0.75, 0.75, 0.74, 0.75, 0.81, 1.52, 2.33]}}}, "hydrogen's_vibrations_in_r²SCAN": {"moving_atoms_with_all_others_held": ["H293", "H294"], "harmonic_modes_per_cm": {"start": [310, 383, 469, 510, 567, 4338], "top": ["424i", 582, 943, 1117, 1495, 3305], "end": [834, 938, 1008, 1248, 2378, 2649], "H₂ in the gas": [4437]}, "zero_point_energy_to_add_eV": {"barrier": {"H": 0.054, "D": 0.038}, "top_over_H₂_in_the_gas": {"H": 0.19, "D": 0.13}, "reverse_barrier": {"H": -0.1, "D": -0.071}, "reaction_energy": {"H": 0.154, "D": 0.109}}}, "rates": {"about": "Estimates as (kT/h) exp(−barrier/kT), with any zero-point term above, and with no entropy or tunnelling. They are for atoms that already lie as at that end, so the supply of a reactant isn't in them. A barrier under 0.15 eV has none, nor has a path with no top between its ends, or an end that is held or that lies over a dip. The isotope ratio is from the harmonic partition functions of the modes above. An error of 0.1 eV is a factor of 18 at 125 °C, and of 6 at 400 °C.", "forward at 125 °C": {"log10_per_second": {"HSE06": -17.1, "HISS": -17.3, "r²SCAN": -17.6, "r²SCAN+rVV10": -18.0, "RPBE": -19.5}, "spread_in_decades": 2.4, "rate_over_that_with_D_for_every_moving_H": 1.1}, "forward at 400 °C": {"log10_per_second": {"HSE06": -4.6, "HISS": -4.7, "r²SCAN": -4.9, "r²SCAN+rVV10": -5.2, "RPBE": -6.0}, "spread_in_decades": 1.4, "rate_over_that_with_D_for_every_moving_H": 1.4}, "reverse at 125 °C": {"log10_per_second": {"HSE06": -15.1, "HISS": -16.7, "r²SCAN": -13.4, "r²SCAN+rVV10": -13.2, "RPBE": -12.0}, "spread_in_decades": 4.7, "rate_over_that_with_D_for_every_moving_H": 2.3}, "reverse at 400 °C": {"log10_per_second": {"HSE06": -3.4, "HISS": -4.4, "r²SCAN": -2.4, "r²SCAN+rVV10": -2.3, "RPBE": -1.6}, "spread_in_decades": 2.8, "rate_over_that_with_D_for_every_moving_H": 1.7}}, "electrons_in_HSE06": {"gap of Al₀.₂₅Ga₀.₇₅N, eV": 3.72, "start": {"iao_charges": {"H293": -0.02, "H294": 0.02, "Si188": 1.49, "N274": -1.07}}, "top": {"iao_charges": {"H293": 0.07, "H294": 0.06, "Si188": 1.5, "N274": -1.15}}, "end": {"iao_charges": {"H293": -0.21, "H294": 0.31, "Si188": 1.32, "N274": -0.96}}}, "ends_in_HSE06": {"start": [{"atom": "H293", "bonds_angstrom": {"H294": 0.747}}, {"atom": "H294", "bonds_angstrom": {"H293": 0.747}}, {"atom": "Si188", "bonds_angstrom": {"N249": 1.702, "N4": 1.727, "N259": 1.759, "N274": 1.828}, "bond_angles_degrees": [102.6, 104.8, 106.0, 109.8, 110.5, 122.7]}, {"atom": "N274", "bonds_angstrom": {"Si187": 1.73, "Si192": 1.744, "Si188": 1.828}, "bond_angles_degrees": [104.9, 124.2, 126.7]}], "end": [{"atom": "H293", "bonds_angstrom": {"Si188": 1.46}}, {"atom": "H294", "bonds_angstrom": {"N274": 1.049}}, {"atom": "Si188", "bonds_angstrom": {"H293": 1.46, "N259": 1.689, "N249": 1.702, "N4": 1.715}, "bond_angles_degrees": [102.8, 107.3, 107.5, 111.4, 112.3, 114.7]}, {"atom": "N274", "bonds_angstrom": {"H294": 1.049, "Si192": 1.738, "Si187": 1.758, "Si221": 2.097}, "bond_angles_degrees": [88.0, 93.9, 113.2, 117.7, 118.5, 119.2]}]}, "near_atoms_in_HSE06_angstrom": {"start": {"H294": [0.9, 3.55, 0.11], "H293": [1.04, 4.2, -0.24], "N274": [-0.67, -1.03, -0.18], "Si188": [1.08, -0.92, 0.32], "Si192": [-1.97, 0.02, 0.32], "N254": [-1.57, 1.5, -0.4], "N259": [2.17, 0.32, -0.31], "N4": [1.19, -0.83, 2.04], "Ga18": [-0.06, 0.55, 2.67], "N2": [-1.89, -0.02, 2.04], "Si187": [-1.22, -1.73, -1.67], "N249": [1.72, -2.39, -0.25], "N250": [1.46, -1.03, -2.59], "N258": [-1.05, -0.3, -2.76], "N5": [0.46, 2.27, 2.19], "Si195": [2.55, 0.04, -1.96], "Si220": [1.42, -2.6, -1.92], "N288": [0.21, 2.53, -2.47], "N292": [-0.21, -3.01, -2.22], "Al16": [-2.23, -1.86, 2.56], "N244": [-3.71, -0.3, -0.19], "N1": [-1.0, -3.12, 2.17], "N251": [-2.83, -2.39, -1.58], "H168": [3.16, 2.8, -0.18], "Si221": [-4.01, -2.08, -0.2], "N9": [-3.92, -2.34, 1.68], "N256": [1.24, -4.9, -1.07], "H163": [2.64, 4.54, 1.13], "H164": [-0.45, 5.35, 1.05], "N11": [2.61, 4.5, 2.15], "N271": [2.55, 4.6, -2.47]}, "top, those over 0.1 Å from the start": {"H294": [0.0, 0.0, 0.0], "H293": [0.48, 0.63, 0.17], "N274": [-1.13, -1.29, -0.13], "Si188": [1.46, -0.86, 0.44], "Si192": [-2.16, -0.06, 0.3], "N254": [-1.66, 1.44, -0.4], "N259": [2.5, 0.25, -0.27], "N4": [1.29, -0.81, 2.11], "Si187": [-1.38, -1.78, -1.69], "N250": [1.37, -0.95, -2.46], "N244": [-3.86, -0.31, -0.22], "N251": [-3.0, -2.43, -1.7]}, "end, those over 0.1 Å from the start": {"H294": [-1.25, -2.24, 0.58], "H293": [0.07, -0.43, -0.09], "N274": [-1.81, -1.67, -0.1], "Si188": [1.38, -0.82, 0.41], "Si192": [-2.24, -0.05, 0.34], "N254": [-1.62, 1.37, -0.38], "N259": [2.4, 0.33, -0.28], "N4": [1.31, -0.78, 2.13], "Si187": [-1.47, -1.85, -1.82], "N258": [-1.01, -0.36, -2.63], "N244": [-3.89, -0.27, -0.23], "N251": [-3.07, -2.4, -1.97], "Si221": [-3.86, -2.08, -0.32], "N9": [-3.92, -2.3, 1.8]}}, "run_times": ["r²SCAN relaxation in our DFT code (292 atoms): 58 s on 16 vCPUs (AMD EPYC).", "r²SCAN single point with a search for lower states in our DFT code, 4 runs (292 to 294 atoms): 137 to 280 s each on 16 vCPUs (AMD EPYC, AMD EPYC 9755).", "sketches of the reaction's routes from a model of springs, 2 runs: 4 to 5 s each on 2 vCPUs (AMD EPYC).", "searches for saddles and their ends with a learned potential, and not DFT, 2 runs (294 atoms): 43 to 60 s each on one shared H100.", "r²SCAN single point in our DFT code, 10 runs (294 atoms): 64 to 132 s each on 16 vCPUs (AMD EPYC, AMD EPYC 9755, Intel Xeon).", "r²SCAN relaxation of a reaction's end in our DFT code, 20 runs (294 atoms): 82 to 269 s each on 16 vCPUs (AMD EPYC, AMD EPYC 9755, Intel Xeon).", "search of the reaction's routes with the learned potential PET-MAD, 2 runs (294 atoms): 1,187 to 1,415 s each on 16 vCPUs (AMD EPYC).", "r²SCAN elastic band in our DFT code, 3 runs (294 atoms): 1,397 to 2,553 s each on 16 vCPUs (AMD EPYC, AMD EPYC 9755, Intel Xeon 6975P-C).", "HSE06 relaxation in our DFT code (292 atoms): 342 s on 16 vCPUs (AMD EPYC).", "HSE06 single point with a search for lower states in our DFT code (292 atoms): 37 s on one H200.", "HSE06 relaxation of a reaction's end in our DFT code, 2 runs (294 atoms): 299 to 403 s each on 16 vCPUs (AMD EPYC, Intel Xeon).", "HSE06 elastic band in our DFT code (294 atoms): 3,346 s on 32 vCPUs (AMD EPYC).", "HSE06 single point with a search for lower states in our DFT code, 3 runs (294 atoms): 603 to 1,272 s each on 32 vCPUs (AMD EPYC, Intel Xeon).", "HISS single point with a search for lower states in our DFT code, 3 runs (294 atoms): 596 to 876 s each on 32 vCPUs (AMD EPYC).", "HISS single point with a search for lower states in our DFT code (292 atoms): 59 s on one H200.", "RPBE single point with a search for lower states in our DFT code, 4 runs (292 to 294 atoms): 92 to 251 s each on 16 vCPUs (AMD EPYC, Intel Xeon).", "r²SCAN+rVV10 single point with a search for lower states in our DFT code, 4 runs (292 to 294 atoms): 108 to 242 s each on 16 vCPUs (AMD EPYC, Intel Xeon).", "r²SCAN displacements of hydrogen in our DFT code, 3 runs (294 atoms): 364 to 1,602 s each on 16 vCPUs (AMD EPYC, Intel Xeon)."]}